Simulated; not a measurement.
{"material": "amorphous Y₀.₆Si₀.₄O₁.₂₄N₀.₃₁ on 4H-SiC", "family": "amorphous insulators on GaN and silicon carbide", "design": {"channel": "4H-SiC", "host": "Y", "guest": "Si", "share": 0.4, "nitrogen": 0.2}, "what": "one cell of amorphous Y₀.₆Si₀.₄O₁.₂₄N₀.₃₁", "formula": "Y25N13O52Si17", "method": "Quenched from the melt with the learned potential PET-MAD, which also gave the vibrations, and relaxed with its cell in r²SCAN (our DFT code). The gap with vibrations is from one snapshot, so its difference from the gap at rest is noisy. A gap is at Γ. It passes over one filled level for every 20 anions, and up to as many empty ones that are spread over fewer than ten atoms. The optical permittivity is from r²SCAN in VASP.", "check_against_measurements": {"summary": "Barriers for holes were compared with 18 photoemission values from three groups, mostly of simple oxides on GaN. A change of insulator within one group's values was 0.63 eV off, against 1.03 eV for predicting no change, but among the metal oxides alone it was hardly better than predicting no change. Barriers for electrons failed the same check (1.6 eV off, no better than no change), and oxynitrides, the interface's own dipole and the other properties are unchecked.", "properties": {"barrier for holes": {"bar": "missed, with an error in a change of 0.63 eV, where 0.5 was allowed and predicting no change gives 1.03", "least_change_taken_as_resolved": "0.65 eV"}}, "failed": {"barrier for electrons": "an error in a change of 1.63 eV, against a bar of 0.50 and 1.60 for predicting no change"}}, "known_limit": "Against 12 measured cases on GaN and SiC, ten of this method's conduction edges were within about 0.8 eV, as often high as low. MgO's was about 3 eV too low, and that of an oxide of Al and Ti 1.5 eV too high. So a change in the barrier for electrons between insulators was no better than predicting none.", "caveats": ["By our own rule, a cell is partly crystallised if its cations' strongest Bragg peak is over half a perfect crystal's. Glassy ones have 0.15 to 0.4 of it, and some lie between.", "The hybrid's gaps of these glasses can miss those of real films by about 2 eV either way. Silica's is 9.9 eV against a measured 8.9 (Afanas'ev and Stesmans, 2000), and MgO's barriers on GaN are 2.3 eV for holes and 0.1 for electrons, against a measured 1.2 and 2.8 (Supardan and colleagues, 2019)."], "quench_ps": 13.8, "partly_crystallised": false, "density_g_cm3": 4.115, "optical_permittivity_zz": 3.507, "gap_ev": {"r2scan": 3.838, "hse06": 4.725, "dielectric_dependent_pbe0": 5.751, "dielectric_dependent_pbe0_with_vibrations": 5.55}, "cations": {"Si": {"anions_around": 4.0, "median_bond_angstrom": 1.663}, "Y": {"anions_around": 6.44, "median_bond_angstrom": 2.338}}, "largest_force_left_ev_angstrom": 0.02, "structure_from_learned_potential": {"lattice_angstrom": [[11.463, 0.0, 0.0], [0.0, 11.463, 0.0], [0.0, 0.0, 11.463]], "sites_fractional": [["O", 0.1189, 0.2577, 0.9447], ["Y", 0.6247, 0.4698, 0.3711], ["O", 0.7742, 0.8521, 0.9911], ["O", 0.2431, 0.7094, 0.0674], ["N", 0.9355, 0.3521, 0.4013], ["O", 0.9149, 0.4477, 0.6034], ["Si", 0.857, 0.3389, 0.5261], ["Si", 0.23, 0.6988, 0.6899], ["Y", 0.4228, 0.8041, 0.0788], ["Si", 0.9527, 0.2384, 0.3111], ["Si", 0.7681, 0.715, 0.4637], ["Si", 0.6084, 0.2569, 0.5656], ["Y", 0.3422, 0.2283, 0.3606], ["N", 0.1197, 0.6119, 0.6209], ["O", 0.0849, 0.2453, 0.2581], ["O", 0.5578, 0.8924, 0.933], ["Si", 0.6553, 0.846, 0.6457], ["O", 0.608, 0.5902, 0.2241], ["O", 0.7926, 0.5543, 0.0168], ["Y", 0.9742, 0.5957, 0.99], ["O", 0.6033, 0.8422, 0.1467], ["O", 0.5506, 0.3288, 0.6793], ["Y", 0.1593, 0.3447, 0.1121], ["Si", 0.3126, 0.4927, 0.3288], ["O", 0.1862, 0.4969, 0.261], ["O", 0.9626, 1.0, 0.8732], ["N", 0.6451, 0.7926, 0.5063], ["O", 0.7475, 0.4042, 0.7902], ["N", 0.6873, 0.0552, 0.0882], ["Y", 0.8173, 0.3732, 0.0702], ["Y", 0.1744, 0.0319, 0.6278], ["Si", 0.6081, 0.4049, 0.7878], ["O", 0.6445, 0.3563, 0.1767], ["Y", 0.5084, 0.4771, 0.1018], ["O", 0.1028, 0.8372, 0.9439], ["N", 0.0492, 0.024, 0.0873], ["N", 0.2454, 0.8021, 0.4338], ["O", 0.1872, 0.8356, 0.6722], ["Si", 0.9413, 0.7488, 0.2836], ["O", 0.3388, 0.8178, 0.8962], ["Y", 0.432, 0.7156, 0.4834], ["N", 0.3038, 0.9237, 0.2346], ["Y", 0.057, 0.7935, 0.5228], ["Y", 0.7884, 0.5753, 0.685], ["O", 0.8918, 0.2273, 0.6128], ["O", 0.9525, 0.11, 0.3729], ["Y", 0.838, 0.0612, 0.5326], ["O", 0.4711, 0.1071, 0.2575], ["Si", 0.3811, 0.3468, 0.9001], ["O", 0.488, 0.2394, 0.4851], ["O", 0.4035, 0.0094, 0.0492], ["Si", 0.3118, 0.9247, 0.3864], ["O", 0.8614, 0.2479, 0.9395], ["O", 0.0031, 0.9677, 0.5732], ["Y", 0.1072, 0.0408, 0.2637], ["N", 0.2745, 0.059, 0.4459], ["O", 0.8719, 0.733, 0.5587], ["O", 0.1945, 0.0388, 0.8842], ["O", 0.0201, 0.6534, 0.3637], ["N", 0.7994, 0.7636, 0.3241], ["O", 0.3307, 0.4135, 0.7916], ["Si", 0.2155, 0.7512, 0.9331], ["O", 0.7048, 0.0532, 0.3834], ["O", 0.4077, 0.4039, 0.2709], ["O", 0.2704, 0.4302, 0.4549], ["O", 0.1373, 0.198, 0.7306], ["O", 0.7626, 0.9359, 0.668], ["Y", 0.8601, 0.8459, 0.8105], ["Y", 0.4734, 0.0429, 0.5589], ["Y", 0.7333, 0.6908, 0.1298], ["Y", 0.9606, 0.3001, 0.7872], ["N", 0.7119, 0.3282, 0.492], ["O", 0.3561, 0.6274, 0.3153], ["Si", 0.0796, 0.9776, 0.9556], ["Y", 0.8737, 0.0887, 0.0351], ["O", 0.6877, 0.7426, 0.7426], ["Si", 0.3642, 0.0512, 0.1761], ["O", 0.2707, 0.1582, 0.187], ["Si", 0.6562, 0.9249, 0.0334], ["O", 0.53, 0.3632, 0.9053], ["O", 0.5032, 0.6459, 0.9997], ["O", 0.9981, 0.4358, 0.0816], ["Si", 0.1972, 0.1832, 0.858], ["Y", 0.6586, 0.172, 0.2377], ["O", 0.6404, 0.1278, 0.6098], ["Y", 0.1916, 0.7226, 0.2603], ["O", 0.4933, 0.534, 0.4822], ["N", 0.9325, 0.6671, 0.7964], ["O", 0.8577, 0.2255, 0.2003], ["O", 0.5255, 0.8918, 0.6857], ["O", 0.0313, 0.8571, 0.3051], ["O", 0.3425, 0.3904, 0.0285], ["O", 0.7415, 0.5771, 0.4768], ["Y", 0.5041, 0.7057, 0.8145], ["O", 0.5701, 0.5356, 0.7498], ["O", 0.9425, 0.7045, 0.1493], ["O", 0.4561, 0.9053, 0.4173], ["Y", 0.4086, 0.0001, 0.8583], ["Y", 0.0656, 0.4908, 0.4566], ["Si", 0.0576, 0.5942, 0.759], ["N", 0.1821, 0.6531, 0.8308], ["N", 0.3697, 0.6636, 0.6623], ["O", 0.0353, 0.4685, 0.8232], ["Y", 0.636, 0.8962, 0.3328], ["O", 0.3397, 0.2076, 0.8831], ["O", 0.3527, 0.06, 0.6927], ["Y", 0.3923, 0.4678, 0.6248]]}, "structure_after_r2scan": {"lattice_angstrom": [[11.243, -0.144, 0.022], [-0.144, 11.802, -0.043], [0.022, -0.043, 11.298]], "sites_fractional": [["O", 0.117, 0.2543, 0.9414], ["Y", 0.6229, 0.4638, 0.3751], ["O", 0.7783, 0.8472, 0.9919], ["O", 0.2343, 0.7173, 0.064], ["N", 0.9362, 0.3496, 0.4018], ["O", 0.9144, 0.4507, 0.6027], ["Si", 0.857, 0.3399, 0.5292], ["Si", 0.2306, 0.7039, 0.6861], ["Y", 0.4202, 0.8102, 0.0774], ["Si", 0.958, 0.2365, 0.3154], ["Si", 0.7668, 0.7151, 0.4635], ["Si", 0.6031, 0.2602, 0.5727], ["Y", 0.3363, 0.2224, 0.3576], ["N", 0.1189, 0.6166, 0.6165], ["O", 0.097, 0.2417, 0.2698], ["O", 0.5619, 0.8895, 0.9364], ["Si", 0.6558, 0.8465, 0.6465], ["O", 0.6133, 0.5798, 0.2277], ["O", 0.7876, 0.5436, 0.0198], ["Y", 0.973, 0.5858, 0.9901], ["O", 0.6028, 0.8333, 0.1494], ["O", 0.5403, 0.3378, 0.6796], ["Y", 0.1566, 0.3405, 0.1139], ["Si", 0.3106, 0.4914, 0.3305], ["O", 0.1816, 0.4959, 0.2614], ["O", 0.9609, 0.0036, 0.8683], ["N", 0.6452, 0.7928, 0.5055], ["O", 0.7467, 0.4068, 0.788], ["N", 0.6953, 0.0394, 0.1098], ["Y", 0.812, 0.3685, 0.0741], ["Y", 0.1778, 0.0305, 0.6278], ["Si", 0.6053, 0.4108, 0.7881], ["O", 0.6414, 0.3491, 0.1846], ["Y", 0.5079, 0.4763, 0.1049], ["O", 0.0998, 0.8458, 0.9333], ["N", 0.0488, 0.0274, 0.0856], ["N", 0.25, 0.7974, 0.4272], ["O", 0.1892, 0.8367, 0.6684], ["Si", 0.9407, 0.7472, 0.2789], ["O", 0.3393, 0.8216, 0.8934], ["Y", 0.4364, 0.7149, 0.4767], ["N", 0.3068, 0.9226, 0.227], ["Y", 0.0576, 0.7962, 0.5185], ["Y", 0.7848, 0.5756, 0.6831], ["O", 0.8936, 0.2332, 0.6163], ["O", 0.9492, 0.1111, 0.3758], ["Y", 0.8393, 0.0661, 0.5433], ["O", 0.4716, 0.1087, 0.258], ["Si", 0.3778, 0.3495, 0.9013], ["O", 0.4876, 0.2351, 0.4831], ["O", 0.4111, 0.013, 0.043], ["Si", 0.3151, 0.9197, 0.3802], ["O", 0.8555, 0.2484, 0.9388], ["O", 0.0035, 0.9659, 0.57], ["Y", 0.1058, 0.0357, 0.2652], ["N", 0.2752, 0.0495, 0.4404], ["O", 0.8719, 0.7346, 0.5612], ["O", 0.1967, 0.0428, 0.8791], ["O", 0.0173, 0.6547, 0.3595], ["N", 0.7981, 0.7616, 0.3218], ["O", 0.3256, 0.4184, 0.7961], ["Si", 0.2104, 0.7593, 0.9288], ["O", 0.6932, 0.0551, 0.4031], ["O", 0.4025, 0.4006, 0.2742], ["O", 0.2631, 0.439, 0.46], ["O", 0.1402, 0.1965, 0.7247], ["O", 0.7647, 0.9364, 0.6711], ["Y", 0.8672, 0.8412, 0.8094], ["Y", 0.4831, 0.0426, 0.5495], ["Y", 0.7274, 0.6844, 0.1245], ["Y", 0.9636, 0.3051, 0.7903], ["N", 0.7096, 0.3301, 0.4975], ["O", 0.3588, 0.6219, 0.3085], ["Si", 0.079, 0.9819, 0.9513], ["Y", 0.8738, 0.0922, 0.0322], ["O", 0.6867, 0.7451, 0.7423], ["Si", 0.3671, 0.0495, 0.1718], ["O", 0.2709, 0.1501, 0.1829], ["Si", 0.6619, 0.917, 0.0402], ["O", 0.5287, 0.3706, 0.9094], ["O", 0.506, 0.6475, 0.007], ["O", 0.9975, 0.4303, 0.0813], ["Si", 0.1994, 0.1829, 0.8541], ["Y", 0.6613, 0.1703, 0.2498], ["O", 0.6366, 0.1395, 0.6268], ["Y", 0.1924, 0.7141, 0.2584], ["O", 0.4895, 0.5349, 0.4815], ["N", 0.9293, 0.6624, 0.7984], ["O", 0.8646, 0.2249, 0.1999], ["O", 0.5267, 0.8962, 0.6855], ["O", 0.0323, 0.8542, 0.302], ["O", 0.3375, 0.3894, 0.0324], ["O", 0.7399, 0.5801, 0.4767], ["Y", 0.5044, 0.705, 0.8191], ["O", 0.5711, 0.5392, 0.7537], ["O", 0.9418, 0.7012, 0.1434], ["O", 0.4614, 0.9028, 0.4102], ["Y", 0.4195, 0.997, 0.8501], ["Y", 0.0617, 0.4953, 0.4536], ["Si", 0.0564, 0.596, 0.7564], ["N", 0.1806, 0.6597, 0.8283], ["N", 0.3726, 0.6693, 0.6602], ["O", 0.0384, 0.4727, 0.8219], ["Y", 0.6464, 0.8989, 0.3294], ["O", 0.3426, 0.2133, 0.8799], ["O", 0.3602, 0.0619, 0.6877], ["Y", 0.3829, 0.4781, 0.627]]}, "run_times": ["r²SCAN and HSE06 on the channel's crystal in our DFT code (8 atoms): 8 s on 16 vCPUs (Intel Xeon).", "melt, quench and vibrations of the glass with PET-MAD, 6 runs (107 atoms): 1,632 to 2,508 s each on 4 vCPUs (AMD EPYC).", "r²SCAN relaxation of the glass in our DFT code, 6 runs (107 atoms): 101 to 307 s each on 16 vCPUs (AMD EPYC, Intel Xeon).", "levels of the glass in our DFT code, once with HSE06 and twice with dielectric-dependent PBE0, 6 runs (107 atoms): 181 to 461 s each on 16 vCPUs (AMD EPYC, Intel Xeon).", "melt and quench of the insulator on the channel with PET-MAD, 10 runs (281 atoms): 1,162 to 1,492 s each on 16 vCPUs (AMD EPYC).", "r²SCAN relaxation of the stack in our DFT code, 10 runs (377 atoms): 168 to 832 s each on 16 vCPUs (AMD EPYC, Intel Xeon)."]}